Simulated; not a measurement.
{"formula": "Tl2PbTa2O7", "space_group": "I4/mmm", "property": "refractive index and optical absorption", "method": {"name": "r²SCAN by independent particles, moved to HSE06's gap, without excitons, local fields, phonons or spin–orbit coupling", "program": "dft", "known_error": "In our tests on 54 crystals with direct gaps over 1.2 eV, it missed the refractive index measured below the gap by 3% on average, while Abbe numbers were about a quarter too high, and absorption near the edge was often only half the measured."}, "notes": ["If p, d or f levels of Tl and Pb form a band edge, spin–orbit coupling mixes them, which can brighten a weak or forbidden transition, though not one that parity forbids, and can shrink the spread between polarisations.", "The onsets share the error of HSE06's gap. In our tests on 25 oxides of early transition metals to which it gave 2 to 4 eV, HSE06 missed the measured gap, mostly an edge of absorption, by 0.4 eV on average, and was usually too wide.", "Coordinates of k are in the reciprocal axes of the conventional cell.", "The remaining notes are on the crystal's structure and ground state.", "The gap in r²SCAN is typically 20 to 30% too narrow, by our tests."], "caution": "Some of these results are doubtful; see the notes after them.", "values": {"refractive_index_at_long_wavelengths": 2.36, "electronic_permittivity": 5.56, "refractive_index_at_589_nm": 2.46, "refractive_index_at_589_nm_by_polarisation": {"across c": 2.46, "along c": 2.45}, "birefringence_at_long_wavelengths": 0.002, "birefringence_at_589_nm": 0.017, "abbe_number": 18, "onset_of_direct_absorption_at_1_per_μm_eV": 3.71, "onset_above_band_gap_eV": 0.69, "onset_of_direct_absorption_at_10_per_μm_eV": 3.95, "direct_absorption_at_589_nm_per_μm": 0, "efficiency_of_an_ideal_solar_cell_0.5_μm_thick_by_direct_absorption_percent": 0.4}, "structure": {"cell": {"a": 3.977, "c": 23.219}, "sites": [["Tl", "4e", 0, 0, 0.1951], ["Pb", "2a", 0, 0, 0], ["Ta", "4e", 0, 0, 0.4081], ["O", "2b", 0, 0, 0.5], ["O", "4e", 0, 0, 0.3281], ["O", "8g", 0, 0.5, 0.0843]], "relaxed_in": "r²SCAN", "starting_structure": "a calculated one, made by putting other elements into a structure from the Materials Project or the Crystallography Open Database and relaxing it with the learned potential PET-OMat"}, "ground_state": {"method": "r²SCAN", "program": "dft", "energy_above_hull_meV_per_atom": 20, "magnetic_order": "none"}, "notes_on_the_results": {"notes": ["Every transition is moved up by 0.67 eV, which makes the least direct gap 3.59 eV, as in HSE06. The band gap in HSE06 is 3.02 eV, and without phonons nothing is absorbed between the two.", "The transition across r²SCAN's least direct gap, at the zone-boundary point k = (0, 0, 1), is forbidden or nearly so: its Kane energy 2|p|²/m is under 0.01 eV. The first transition at that point whose mean Kane energy is 1 eV or more lies 0.96 eV higher.", "Some polarisation reaches 1 per μm at 3.70 eV, and at 3.84 eV all of them do, a spread of 0.13 eV. By axis, it is first reached at 3.70 eV across c and 3.84 eV along c.", "Up to 11 eV, the mean ε₂, smoothed by 0.1 eV, has a peak of 10 at 6.3 eV.", "Sunlight (AM1.5G) offers 1.8 mA/cm² above the band gap of 3.02 eV, of which a film 500 nm thick on a mirror, with no reflection at its front, absorbs 0.2 by direct transitions. With only the radiative loss of a perfect absorber with that gap, a film's efficiency would be 0.4%. With so indirect a gap a real film also absorbs with a phonon's help, as silicon does, and could be far more efficient.", "Spin–orbit coupling, which is left out, narrows the least direct gap by 0.23 eV, and may move the onsets by as much."]}, "run_times": {"this_property": ["HSE06 single point with band energies (12 atoms, 49 k-points, bands at 3 k-points): 13 s on 16 vCPUs (Intel Xeon).", "r²SCAN single point with independent-particle optics (12 atoms, 100 k-points, 50-point k-mesh for the optics, 103 bands, k·p interpolation between the k-points): 91 s on 4 vCPUs (Intel Xeon).", "r²SCAN single point with independent-particle optics (12 atoms, 100 k-points, 1 k-point for the optics, 30 empty bands): 20 s on 4 vCPUs (Intel Xeon).", "Together these used 11 vCPU-minutes."]}}